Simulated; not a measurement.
{"series": "Core levels of the products of the adsorption of SiH2Cl2 on the close-packed faces of bare metals", "what_changes": "the metal", "about": "These values are gathered from the members' own records, and the series may have further members that aren't given here. A pair of members is compared in the methods that have both. The methods disagree on it if two put it in opposite orders, each by more than any stated margin, and it's otherwise too close to tell if one is within that margin. Signs are counted likewise. A percentage is null where the mean size is within the margin. Agreement between methods doesn't show that they're right.", "quantities": [{"quantity": "Si 2p3/2 binding energy from the Fermi level, in eV", "methods_and_checks": ["Plane-wave PAW DFT in VASP 6.6.1, as the difference of total energies with and without a core hole, corrected on a surface for the hole's periodic images. Each functional takes the same structure, which r²SCAN+rVV10 in our DFT code relaxed, mostly from a learned potential's proposal. Each element's binding energies are tied to one measured line, so the functionals' agreement on their size shows little, and it's their changes between members that test them. The runs have a frozen core, and on our test molecules r²SCAN's 2p shifts of Al, Si, P and S were on average 6 to 7% larger than all-electron PySCF's, by up to 0.6 eV, and some metals' were off by as large a share or more. A small shift whose initial- and final-state parts nearly cancel can be off by a larger one. A member with unlike atoms of an element gives the sort that its note names. Unless the quantity names an element, that atom can be of another element from one member to the next, as the one that binds comes first. Outside metals each face has its own zero, its vacuum level, so a change of binding energy between faces includes that of their potentials, and spectra wouldn't show it as it stands. Members can differ in their site and coverage, and their own records have the known errors."], "members": [{"member": "bare Al(111)", "note": "2p3/2 of Si in ClH2Si, bonded to 2 H and Cl, and to Al of the surface; its sort is unchecked against measurements", "r²SCAN": 100.32, "RPBE": 100.33, "PBEsol": 100.36}, {"member": "bare Co(0001)", "note": "2p3/2 of Si in Cl2Si, bonded to 2 Cl, and to 2 Co of the surface; its sort is unchecked against measurements", "r²SCAN": 100.41, "RPBE": 100.4, "PBEsol": 100.47}, {"member": "bare Mo(110)", "note": "2p3/2 of Si in SiH2, bonded to 2 H, and to 3 Mo of the surface; its sort is unchecked against measurements", "r²SCAN": 98.99, "RPBE": 99.08, "PBEsol": 99.17}, {"member": "bare Ru(0001)", "note": "2p3/2 of Si in Cl2Si, bonded to 2 Cl, and to 3 Ru of the surface; its sort is unchecked against measurements", "r²SCAN": 100.2, "RPBE": 100.2, "PBEsol": 100.27}, {"member": "bare Rh(111)", "note": "2p3/2 of Si in Cl2Si, bonded to 2 Cl, and to 3 Rh of the surface; its sort is unchecked against measurements", "r²SCAN": 100.42, "RPBE": 100.41, "PBEsol": 100.47}, {"member": "bare Pd(111)", "note": "2p3/2 of Si in Cl2Si, bonded to 2 Cl, and to 3 Pd of the surface; its sort is unchecked against measurements", "r²SCAN": 100.6, "RPBE": 100.59, "PBEsol": 100.63}, {"member": "bare Ta(110)", "note": "2p3/2 of Si in SiH, bonded to H, and to 4 Ta of the surface; its sort is unchecked against measurements", "r²SCAN": 98.12, "RPBE": 98.27, "PBEsol": 98.4}, {"member": "bare W(110)", "note": "2p3/2 of Si in SiH2, bonded to 2 H, and to 4 W of the surface; its sort is unchecked against measurements", "r²SCAN": 99.34, "RPBE": 99.42, "PBEsol": 99.51}, {"member": "bare Ir(111)", "note": "2p3/2 of Si in Cl2Si, bonded to 2 Cl, and to 3 Ir of the surface; its sort is unchecked against measurements", "r²SCAN": 100.67, "RPBE": 100.64, "PBEsol": 100.69}, {"member": "bare Pt(111)", "note": "2p3/2 of Si in Cl2Si, bonded to 2 Cl, and to 2 Pt of the surface; its sort is unchecked against measurements", "r²SCAN": 100.8, "RPBE": 100.76, "PBEsol": 100.8}], "agreement": {"margin": 0.1, "all methods": {"on_each_member's_sign": {"agree": 10, "disagree": 0}, "on_each_pair's_order": {"agree": 40, "disagree": 0, "too_close_to_tell": 5}}, "RPBE against r²SCAN": {"on_each_member's_sign": {"agree": 10, "disagree": 0}, "on_each_pair's_order": {"agree": 41, "disagree": 0, "too_close_to_tell": 4}, "mean_difference": 0.023, "mean_absolute_difference_as_percent_of_the_mean_size": 0.0, "mean_absolute_difference_in_changes_between_members_as_percent_of_their_mean_size": 7.2}, "PBEsol against r²SCAN": {"on_each_member's_sign": {"agree": 10, "disagree": 0}, "on_each_pair's_order": {"agree": 40, "disagree": 0, "too_close_to_tell": 5}, "mean_difference": 0.09, "mean_absolute_difference_as_percent_of_the_mean_size": 0.1, "mean_absolute_difference_in_changes_between_members_as_percent_of_their_mean_size": 10.3}}}, {"quantity": "shift from free SiH2Cl2's Si bonded to 2 H and 2 Cl, in eV", "methods_and_checks": ["Plane-wave PAW DFT in VASP 6.6.1, as the difference of total energies with and without a core hole, corrected on a surface for the hole's periodic images. Each functional takes the same structure, which r²SCAN+rVV10 in our DFT code relaxed, mostly from a learned potential's proposal. Each element's binding energies are tied to one measured line, so the functionals' agreement on their size shows little, and it's their changes between members that test them. The runs have a frozen core, and on our test molecules r²SCAN's 2p shifts of Al, Si, P and S were on average 6 to 7% larger than all-electron PySCF's, by up to 0.6 eV, and some metals' were off by as large a share or more. A small shift whose initial- and final-state parts nearly cancel can be off by a larger one. A member with unlike atoms of an element gives the sort that its note names. Unless the quantity names an element, that atom can be of another element from one member to the next, as the one that binds comes first. Outside metals each face has its own zero, its vacuum level, so a change of binding energy between faces includes that of their potentials, and spectra wouldn't show it as it stands. Members can differ in their site and coverage, and their own records have the known errors."], "members": [{"member": "bare Al(111)", "note": "2p3/2 of Si in ClH2Si, bonded to 2 H and Cl, and to Al of the surface; counted from free SiH2Cl2's Si bonded to 2 H and 2 Cl; its sort is unchecked against measurements", "r²SCAN": -4.46, "RPBE": -4.39, "PBEsol": -4.27}, {"member": "bare Co(0001)", "note": "2p3/2 of Si in Cl2Si, bonded to 2 Cl, and to 2 Co of the surface; counted from free SiH2Cl2's Si bonded to 2 H and 2 Cl; its sort is unchecked against measurements", "r²SCAN": -3.43, "RPBE": -3.5, "PBEsol": -3.16}, {"member": "bare Mo(110)", "note": "2p3/2 of Si in SiH2, bonded to 2 H, and to 3 Mo of the surface; counted from free SiH2Cl2's Si bonded to 2 H and 2 Cl; its sort is unchecked against measurements", "r²SCAN": -5.22, "RPBE": -5.16, "PBEsol": -4.83}, {"member": "bare Ru(0001)", "note": "2p3/2 of Si in Cl2Si, bonded to 2 Cl, and to 3 Ru of the surface; counted from free SiH2Cl2's Si bonded to 2 H and 2 Cl; its sort is unchecked against measurements", "r²SCAN": -3.6, "RPBE": -3.62, "PBEsol": -3.29}, {"member": "bare Rh(111)", "note": "2p3/2 of Si in Cl2Si, bonded to 2 Cl, and to 3 Rh of the surface; counted from free SiH2Cl2's Si bonded to 2 H and 2 Cl; its sort is unchecked against measurements", "r²SCAN": -3.29, "RPBE": -3.31, "PBEsol": -2.98}, {"member": "bare Pd(111)", "note": "2p3/2 of Si in Cl2Si, bonded to 2 Cl, and to 3 Pd of the surface; counted from free SiH2Cl2's Si bonded to 2 H and 2 Cl; its sort is unchecked against measurements", "r²SCAN": -2.97, "RPBE": -3.03, "PBEsol": -2.7}, {"member": "bare Ta(110)", "note": "2p3/2 of Si in SiH, bonded to H, and to 4 Ta of the surface; counted from free SiH2Cl2's Si bonded to 2 H and 2 Cl; its sort is unchecked against measurements", "r²SCAN": -5.84, "RPBE": -5.76, "PBEsol": -5.46}, {"member": "bare W(110)", "note": "2p3/2 of Si in SiH2, bonded to 2 H, and to 4 W of the surface; counted from free SiH2Cl2's Si bonded to 2 H and 2 Cl; its sort is unchecked against measurements", "r²SCAN": -4.59, "RPBE": -4.59, "PBEsol": -4.31}, {"member": "bare Ir(111)", "note": "2p3/2 of Si in Cl2Si, bonded to 2 Cl, and to 3 Ir of the surface; counted from free SiH2Cl2's Si bonded to 2 H and 2 Cl; its sort is unchecked against measurements", "r²SCAN": -2.61, "RPBE": -2.7, "PBEsol": -2.4}, {"member": "bare Pt(111)", "note": "2p3/2 of Si in Cl2Si, bonded to 2 Cl, and to 2 Pt of the surface; counted from free SiH2Cl2's Si bonded to 2 H and 2 Cl; its sort is unchecked against measurements", "r²SCAN": -2.26, "RPBE": -2.39, "PBEsol": -2.1}], "agreement": {"margin": 0.1, "all methods": {"on_each_member's_sign": {"agree": 10, "disagree": 0}, "on_each_pair's_order": {"agree": 44, "disagree": 0, "too_close_to_tell": 1}}, "RPBE against r²SCAN": {"on_each_member's_sign": {"agree": 10, "disagree": 0}, "on_each_pair's_order": {"agree": 45, "disagree": 0}, "mean_difference": -0.018, "mean_absolute_difference_as_percent_of_the_mean_size": 1.6, "mean_absolute_difference_in_changes_between_members_as_percent_of_their_mean_size": 6.2}, "PBEsol against r²SCAN": {"on_each_member's_sign": {"agree": 10, "disagree": 0}, "on_each_pair's_order": {"agree": 44, "disagree": 0, "too_close_to_tell": 1}, "mean_difference": 0.277, "mean_absolute_difference_as_percent_of_the_mean_size": 7.2, "mean_absolute_difference_in_changes_between_members_as_percent_of_their_mean_size": 6.5}}}, {"quantity": "Cl 2p3/2 binding energy from the Fermi level, in eV", "methods_and_checks": ["Plane-wave PAW DFT in VASP 6.6.1, as the difference of total energies with and without a core hole, corrected on a surface for the hole's periodic images. Each functional takes the same structure, which r²SCAN+rVV10 in our DFT code relaxed, mostly from a learned potential's proposal. Each element's binding energies are tied to one measured line, so the functionals' agreement on their size shows little, and it's their changes between members that test them. The runs have a frozen core, and on our test molecules r²SCAN's 2p shifts of Al, Si, P and S were on average 6 to 7% larger than all-electron PySCF's, by up to 0.6 eV, and some metals' were off by as large a share or more. A small shift whose initial- and final-state parts nearly cancel can be off by a larger one. A member with unlike atoms of an element gives the sort that its note names. Unless the quantity names an element, that atom can be of another element from one member to the next, as the one that binds comes first. Outside metals each face has its own zero, its vacuum level, so a change of binding energy between faces includes that of their potentials, and spectra wouldn't show it as it stands. Members can differ in their site and coverage, and their own records have the known errors."], "members": [{"member": "bare Al(111)", "note": "2p3/2 of Cl, bonded to Al of the surface; its sort is unchecked against measurements", "r²SCAN": 198.26, "RPBE": 198.29, "PBEsol": 198.36}, {"member": "bare Co(0001)", "note": "2p3/2 of Cl in Cl2Si, bonded to Si; its sort is unchecked against measurements", "r²SCAN": 199.02, "RPBE": 199.02, "PBEsol": 198.98}, {"member": "bare Mo(110)", "note": "2p3/2 of Cl, bonded to 3 Mo of the surface; its sort is unchecked against measurements", "r²SCAN": 199.34, "RPBE": 199.38, "PBEsol": 199.42}, {"member": "bare Ru(0001)", "note": "2p3/2 of Cl in Cl2Si, bonded to Si, and to Ru of the surface; its sort is unchecked against measurements", "r²SCAN": 198.86, "RPBE": 198.88, "PBEsol": 198.87}, {"member": "bare Rh(111)", "note": "2p3/2 of Cl in Cl2Si, bonded to Si, and to Rh of the surface; its sort is unchecked against measurements", "r²SCAN": 198.83, "RPBE": 198.84, "PBEsol": 198.82}, {"member": "bare Pd(111)", "note": "2p3/2 of Cl in Cl2Si, bonded to Si; its sort is unchecked against measurements", "r²SCAN": 198.65, "RPBE": 198.66, "PBEsol": 198.61}, {"member": "bare Ta(110)", "note": "2p3/2 of Cl, bonded to 3 Ta of the surface; its sort is unchecked against measurements", "r²SCAN": 199.48, "RPBE": 199.52, "PBEsol": 199.55}, {"member": "bare W(110)", "note": "2p3/2 of Cl, bonded to 3 W of the surface; its sort is unchecked against measurements", "r²SCAN": 199.65, "RPBE": 199.7, "PBEsol": 199.74}, {"member": "bare Ir(111)", "note": "2p3/2 of Cl in Cl2Si, bonded to Si, and to Ir of the surface; its sort is unchecked against measurements", "r²SCAN": 198.83, "RPBE": 198.85, "PBEsol": 198.85}, {"member": "bare Pt(111)", "note": "2p3/2 of Cl in Cl2Si, bonded to Si; its sort is unchecked against measurements", "r²SCAN": 198.73, "RPBE": 198.76, "PBEsol": 198.71}], "agreement": {"margin": 0.1, "all methods": {"on_each_member's_sign": {"agree": 10, "disagree": 0}, "on_each_pair's_order": {"agree": 39, "disagree": 0, "too_close_to_tell": 6}}, "RPBE against r²SCAN": {"on_each_member's_sign": {"agree": 10, "disagree": 0}, "on_each_pair's_order": {"agree": 39, "disagree": 0, "too_close_to_tell": 6}, "mean_difference": 0.025, "mean_absolute_difference_as_percent_of_the_mean_size": 0.0, "mean_absolute_difference_in_changes_between_members_as_percent_of_their_mean_size": 3.9}, "PBEsol against r²SCAN": {"on_each_member's_sign": {"agree": 10, "disagree": 0}, "on_each_pair's_order": {"agree": 39, "disagree": 0, "too_close_to_tell": 6}, "mean_difference": 0.026, "mean_absolute_difference_as_percent_of_the_mean_size": 0.0, "mean_absolute_difference_in_changes_between_members_as_percent_of_their_mean_size": 13.3}}}, {"quantity": "shift from free SiH2Cl2's Cl bonded to Si, in eV", "methods_and_checks": ["Plane-wave PAW DFT in VASP 6.6.1, as the difference of total energies with and without a core hole, corrected on a surface for the hole's periodic images. Each functional takes the same structure, which r²SCAN+rVV10 in our DFT code relaxed, mostly from a learned potential's proposal. Each element's binding energies are tied to one measured line, so the functionals' agreement on their size shows little, and it's their changes between members that test them. The runs have a frozen core, and on our test molecules r²SCAN's 2p shifts of Al, Si, P and S were on average 6 to 7% larger than all-electron PySCF's, by up to 0.6 eV, and some metals' were off by as large a share or more. A small shift whose initial- and final-state parts nearly cancel can be off by a larger one. A member with unlike atoms of an element gives the sort that its note names. Unless the quantity names an element, that atom can be of another element from one member to the next, as the one that binds comes first. Outside metals each face has its own zero, its vacuum level, so a change of binding energy between faces includes that of their potentials, and spectra wouldn't show it as it stands. Members can differ in their site and coverage, and their own records have the known errors."], "members": [{"member": "bare Al(111)", "note": "2p3/2 of Cl, bonded to Al of the surface; counted from free SiH2Cl2's Cl bonded to Si; its sort is unchecked against measurements", "r²SCAN": -4.13, "RPBE": -4.13, "PBEsol": -4.0}, {"member": "bare Co(0001)", "note": "2p3/2 of Cl in Cl2Si, bonded to Si; counted from free SiH2Cl2's Cl bonded to Si; its sort is unchecked against measurements", "r²SCAN": -2.42, "RPBE": -2.58, "PBEsol": -2.37}, {"member": "bare Mo(110)", "note": "2p3/2 of Cl, bonded to 3 Mo of the surface; counted from free SiH2Cl2's Cl bonded to Si; its sort is unchecked against measurements", "r²SCAN": -2.49, "RPBE": -2.56, "PBEsol": -2.3}, {"member": "bare Ru(0001)", "note": "2p3/2 of Cl in Cl2Si, bonded to Si, and to Ru of the surface; counted from free SiH2Cl2's Cl bonded to Si; its sort is unchecked against measurements", "r²SCAN": -2.54, "RPBE": -2.64, "PBEsol": -2.41}, {"member": "bare Rh(111)", "note": "2p3/2 of Cl in Cl2Si, bonded to Si, and to Rh of the surface; counted from free SiH2Cl2's Cl bonded to Si; its sort is unchecked against measurements", "r²SCAN": -2.49, "RPBE": -2.58, "PBEsol": -2.35}, {"member": "bare Pd(111)", "note": "2p3/2 of Cl in Cl2Si, bonded to Si; counted from free SiH2Cl2's Cl bonded to Si; its sort is unchecked against measurements", "r²SCAN": -2.53, "RPBE": -2.64, "PBEsol": -2.45}, {"member": "bare Ta(110)", "note": "2p3/2 of Cl, bonded to 3 Ta of the surface; counted from free SiH2Cl2's Cl bonded to Si; its sort is unchecked against measurements", "r²SCAN": -2.08, "RPBE": -2.2, "PBEsol": -2.03}, {"member": "bare W(110)", "note": "2p3/2 of Cl, bonded to 3 W of the surface; counted from free SiH2Cl2's Cl bonded to Si; its sort is unchecked against measurements", "r²SCAN": -1.89, "RPBE": -2.0, "PBEsol": -1.8}, {"member": "bare Ir(111)", "note": "2p3/2 of Cl in Cl2Si, bonded to Si, and to Ir of the surface; counted from free SiH2Cl2's Cl bonded to Si; its sort is unchecked against measurements", "r²SCAN": -2.06, "RPBE": -2.18, "PBEsol": -1.96}, {"member": "bare Pt(111)", "note": "2p3/2 of Cl in Cl2Si, bonded to Si; counted from free SiH2Cl2's Cl bonded to Si; its sort is unchecked against measurements", "r²SCAN": -1.94, "RPBE": -2.09, "PBEsol": -1.91}], "agreement": {"margin": 0.1, "all methods": {"on_each_member's_sign": {"agree": 10, "disagree": 0}, "on_each_pair's_order": {"agree": 32, "disagree": 0, "too_close_to_tell": 13}}, "RPBE against r²SCAN": {"on_each_member's_sign": {"agree": 10, "disagree": 0}, "on_each_pair's_order": {"agree": 32, "disagree": 0, "too_close_to_tell": 13}, "mean_difference": -0.103, "mean_absolute_difference_as_percent_of_the_mean_size": 4.2, "mean_absolute_difference_in_changes_between_members_as_percent_of_their_mean_size": 7.9}, "PBEsol against r²SCAN": {"on_each_member's_sign": {"agree": 10, "disagree": 0}, "on_each_pair's_order": {"agree": 32, "disagree": 0, "too_close_to_tell": 13}, "mean_difference": 0.099, "mean_absolute_difference_as_percent_of_the_mean_size": 4.0, "mean_absolute_difference_in_changes_between_members_as_percent_of_their_mean_size": 9.4}}}, {"quantity": "shift from the substrate's own line, of a surface atom that the species has changed, in eV", "methods_and_checks": ["Plane-wave PAW DFT in VASP 6.6.1, as the difference of total energies with and without a core hole, corrected on a surface for the hole's periodic images. Each functional takes the same structure, which r²SCAN+rVV10 in our DFT code relaxed, mostly from a learned potential's proposal. Each element's binding energies are tied to one measured line, so the functionals' agreement on their size shows little, and it's their changes between members that test them. The runs have a frozen core, and on our test molecules r²SCAN's 2p shifts of Al, Si, P and S were on average 6 to 7% larger than all-electron PySCF's, by up to 0.6 eV, and some metals' were off by as large a share or more. A small shift whose initial- and final-state parts nearly cancel can be off by a larger one. A member with unlike atoms of an element gives the sort that its note names. Unless the quantity names an element, that atom can be of another element from one member to the next, as the one that binds comes first. Outside metals each face has its own zero, its vacuum level, so a change of binding energy between faces includes that of their potentials, and spectra wouldn't show it as it stands. Members can differ in their site and coverage, and their own records have the known errors."], "members": [{"member": "bare Al(111)", "note": "2p3/2 of surface Al bonded to 6 Al, and to Cl of the species; its sort is unchecked against measurements", "r²SCAN": 0.39, "RPBE": 0.42, "PBEsol": 0.41}, {"member": "bare Co(0001)", "note": "2p3/2 of surface Co bonded to H and 9 Co, and to Si of the species; its own record has a doubt; its sort is unchecked against measurements", "r²SCAN": 0.05, "RPBE": 0.04, "PBEsol": 0.01}, {"member": "bare Mo(110)", "note": "3d5/2 of surface Mo bonded to 10 Mo, and to Si of the species; its sort is unchecked against measurements", "r²SCAN": -0.33, "RPBE": -0.33, "PBEsol": -0.34}, {"member": "bare Ru(0001)", "note": "3d5/2 of surface Ru bonded to H and 9 Ru, and to Si of the species; its sort is unchecked against measurements", "r²SCAN": -0.35, "RPBE": -0.34, "PBEsol": -0.36}, {"member": "bare Rh(111)", "note": "3d5/2 of surface Rh bonded to H and 9 Rh, and to Si of the species; its sort is unchecked against measurements", "r²SCAN": -0.09, "RPBE": -0.12, "PBEsol": -0.17}, {"member": "bare Pd(111)", "note": "3d5/2 of surface Pd bonded to 9 Pd, and to Si of the species; the mean of 1 at 0.02 and 1 at 0.81 in r²SCAN; its sort is unchecked against measurements", "r²SCAN": 0.42, "RPBE": 0.35, "PBEsol": 0.32}, {"member": "bare Ta(110)", "note": "4f7/2 of surface Ta bonded to H and 10 Ta, and to Si of the species; its sort is unchecked against measurements", "r²SCAN": 0.25, "RPBE": 0.23, "PBEsol": 0.22}, {"member": "bare W(110)", "note": "4f7/2 of surface W bonded to H and 10 W, and to Si of the species; its sort is unchecked against measurements", "r²SCAN": -0.29, "RPBE": -0.28, "PBEsol": -0.28}, {"member": "bare Ir(111)", "note": "4f7/2 of surface Ir bonded to H and 9 Ir, and to Si of the species; its sort is unchecked against measurements", "r²SCAN": -0.19, "RPBE": -0.2, "PBEsol": -0.22}, {"member": "bare Pt(111)", "note": "4f7/2 of surface Pt bonded to H and 9 Pt, and to Si of the species; its sort is unchecked against measurements", "r²SCAN": 0.66, "RPBE": 0.57, "PBEsol": 0.52}], "agreement": {"margin": 0.1, "all methods": {"on_each_member's_sign": {"agree": 8, "disagree": 0, "too_close_to_tell": 2}, "on_each_pair's_order": {"agree": 38, "disagree": 0, "too_close_to_tell": 7}}, "RPBE against r²SCAN": {"on_each_member's_sign": {"agree": 8, "disagree": 0, "too_close_to_tell": 2}, "on_each_pair's_order": {"agree": 39, "disagree": 0, "too_close_to_tell": 6}, "mean_difference": -0.018, "mean_absolute_difference_as_percent_of_the_mean_size": 9.3, "mean_absolute_difference_in_changes_between_members_as_percent_of_their_mean_size": 9.9}, "PBEsol against r²SCAN": {"on_each_member's_sign": {"agree": 8, "disagree": 0, "too_close_to_tell": 2}, "on_each_pair's_order": {"agree": 38, "disagree": 0, "too_close_to_tell": 7}, "mean_difference": -0.041, "mean_absolute_difference_as_percent_of_the_mean_size": 15.6, "mean_absolute_difference_in_changes_between_members_as_percent_of_their_mean_size": 13.8}}}]}